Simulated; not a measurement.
{"formula": "Pb7Cl2F12", "space_group": "P-6", "property": "Raman spectrum", "method": {"name": "harmonic modes at Γ, from force constants, Born charges and Raman tensors by perturbation theory in r²SCAN, with Placzek's formula for a powder's areas at 532 nm and 300 K, off resonance", "program": "The DFT code, with our own scripts for the modes, their symmetries and their areas", "known_error": "In our tests on 40 insulators, half of 110 measured Raman lines were met within 1.4%, and nine in ten within 7%; none of those crystals had an imaginary mode at Γ."}, "notes": ["Strongest means of largest area. Widths aren't calculated, and a narrow line may stand taller.", "Polar modes are given at their transverse frequencies, with only the Raman area that is scattered within about 15 cm⁻¹ of those. Their longitudinal and oblique waves scatter at other frequencies, and are left out of the lines, the total and the shares.", "The vibrations are calculated without spin–orbit coupling, which can shift them with such heavy atoms.", "Stability away from Γ wasn't calculated.", "The remaining notes are on the crystal's structure and ground state.", "Without spin–orbit coupling, the gap in r²SCAN of a halide of Tl or Pb is typically about 10% too narrow.", "With spin–orbit coupling a gap in r²SCAN is usually too narrow, so it needn't be nearer the real one than the gap without."], "caution": "Some of these results are doubtful; see the notes after them.", "structure": {"cell": {"a": 10.253, "c": 3.972}, "sites": [["Pb", "1a", 0, 0, 0], ["Pb", "3j", 0.4147, 0.1069, 0], ["Pb", "3k", 0.1132, 0.7143, 0.5], ["Cl", "1c", "1/3", "2/3", 0], ["Cl", "1f", "2/3", "1/3", 0.5], ["F", "3j", 0.1135, 0.278, 0], ["F", "3j", 0.432, 0.3836, 0], ["F", "3k", 0.0374, 0.4254, 0.5], ["F", "3k", 0.2073, 0.1302, 0.5]], "relaxed_in": "r²SCAN", "starting_structure": "a measured one from the Crystallography Open Database"}, "values": {"lines_allowed_by_symmetry": 32, "strongest_line_cm-1": null, "strongest_line_percent_of_area": null, "strongest_line_efficiency_1e-9_per_cm_per_sr": null, "total_efficiency_1e-9_per_cm_per_sr": null, "lines": [{"frequency_cm-1": 36, "symmetry": "E″", "area_percent_of_strongest": null, "kinetic_energy_and_motion": "Pb 95%"}, {"frequency_cm-1": 39, "symmetry": "E′", "area_percent_of_strongest": null, "kinetic_energy_and_motion": "Pb 82%, F 18%"}, {"frequency_cm-1": 48, "symmetry": "A′", "area_percent_of_strongest": null, "kinetic_energy_and_motion": "Pb 94%"}, {"frequency_cm-1": 49, "symmetry": "E″", "area_percent_of_strongest": null, "kinetic_energy_and_motion": "Pb 99%"}, {"frequency_cm-1": 61, "symmetry": "E′", "area_percent_of_strongest": null, "kinetic_energy_and_motion": "Pb 89%"}, {"frequency_cm-1": 65, "symmetry": "A′", "area_percent_of_strongest": null, "kinetic_energy_and_motion": "Pb 93%"}, {"frequency_cm-1": 80, "symmetry": "E′", "area_percent_of_strongest": null, "kinetic_energy_and_motion": "F 57%, Pb 31%"}, {"frequency_cm-1": 91, "symmetry": "A′", "area_percent_of_strongest": null, "kinetic_energy_and_motion": "Pb 87%"}, {"frequency_cm-1": 94, "symmetry": "E′", "area_percent_of_strongest": null, "kinetic_energy_and_motion": "Pb 53%, Cl 30%, F 16%"}, {"frequency_cm-1": 97, "symmetry": "A′", "area_percent_of_strongest": null, "kinetic_energy_and_motion": "Pb 78%, F 22%"}, {"frequency_cm-1": 105, "symmetry": "E′", "area_percent_of_strongest": null, "kinetic_energy_and_motion": "Pb 48%, Cl 36%, F 16%"}, {"frequency_cm-1": 114, "symmetry": "E′", "area_percent_of_strongest": null, "kinetic_energy_and_motion": "Cl 50%, Pb 38%"}, {"frequency_cm-1": 126, "symmetry": "E′", "area_percent_of_strongest": null, "kinetic_energy_and_motion": "Pb 50%, Cl 33%, F 17%"}, {"frequency_cm-1": 134, "symmetry": "E″", "area_percent_of_strongest": null, "kinetic_energy_and_motion": "F 97%"}, {"frequency_cm-1": 140, "symmetry": "A′", "area_percent_of_strongest": null, "kinetic_energy_and_motion": "F 81%, Pb 19%"}, {"frequency_cm-1": 158, "symmetry": "A′", "area_percent_of_strongest": null, "kinetic_energy_and_motion": "F 87%"}, {"frequency_cm-1": 167, "symmetry": "A′", "area_percent_of_strongest": null, "kinetic_energy_and_motion": "F 96%"}, {"frequency_cm-1": 170, "symmetry": "E″", "area_percent_of_strongest": null, "kinetic_energy_and_motion": "F 99%"}, {"frequency_cm-1": 170, "symmetry": "E′", "area_percent_of_strongest": null, "kinetic_energy_and_motion": "F 81%"}, {"frequency_cm-1": 185, "symmetry": "E′", "area_percent_of_strongest": null, "kinetic_energy_and_motion": "F 88%"}, {"frequency_cm-1": 199, "symmetry": "A′", "area_percent_of_strongest": null, "kinetic_energy_and_motion": "F 99%"}, {"frequency_cm-1": 214, "symmetry": "E″", "area_percent_of_strongest": null, "kinetic_energy_and_motion": "F 99%"}, {"frequency_cm-1": 224, "symmetry": "E′", "area_percent_of_strongest": null, "kinetic_energy_and_motion": "F 98%"}, {"frequency_cm-1": 228, "symmetry": "A′", "area_percent_of_strongest": null, "kinetic_energy_and_motion": "F 97%"}, {"frequency_cm-1": 237, "symmetry": "E′", "area_percent_of_strongest": null, "kinetic_energy_and_motion": "F 96%"}, {"frequency_cm-1": 245, "symmetry": "A′", "area_percent_of_strongest": null, "kinetic_energy_and_motion": "F 98%"}, {"frequency_cm-1": 248, "symmetry": "E′", "area_percent_of_strongest": null, "kinetic_energy_and_motion": "F 98%"}, {"frequency_cm-1": 262, "symmetry": "E″", "area_percent_of_strongest": null, "kinetic_energy_and_motion": "F 99%"}, {"frequency_cm-1": 284, "symmetry": "E′", "area_percent_of_strongest": null, "kinetic_energy_and_motion": "F 89%"}, {"frequency_cm-1": 317, "symmetry": "A′", "area_percent_of_strongest": null, "kinetic_energy_and_motion": "F 96%"}, {"frequency_cm-1": 320, "symmetry": "E′", "area_percent_of_strongest": null, "kinetic_energy_and_motion": "F 90%"}, {"frequency_cm-1": 355, "symmetry": "A′", "area_percent_of_strongest": null, "kinetic_energy_and_motion": "F 96%"}], "optical_modes_by_where_symmetry_allows_them": {"Raman": "12A′ + 6E″", "infrared": "8A″", "Raman and infrared": "14E′"}, "mean_electronic_permittivity": 3.69}, "ground_state": {"method": "r²SCAN", "program": "dft", "energy_above_hull_meV_per_atom": 0, "magnetic_order": "none"}, "notes_on_the_results": {"notes": ["Its lines under 50 cm⁻¹ aren't counted among the strongest, in the shares or in the efficiencies. They lie close to the laser's own line, and their areas go nearly as the inverse square of an unsure frequency. As calculated, and in percent of the strongest line above 50 cm⁻¹, those areas are 41 at 36, 48 at 39, 73 at 48 and 71 at 49 cm⁻¹.", "By the unsettled areas, the line of largest area above 50 cm⁻¹, at 114 cm⁻¹ and of symmetry E′, has an efficiency of 47.7 × 10⁻⁹ per cm and steradian, and 15% of the area of all the transverse lines above 50 cm⁻¹. Together, they have 318 × 10⁻⁹ per cm and steradian.", "No strongest line or area counts as a value, since the structure is unstable as calculated.", "For the three strongest lines above 50 cm⁻¹ by the unsettled areas, the sites with at least 15% of the kinetic energy are: Cl1 (42%) and Pb1 (20%) in the E′ line at 114 cm⁻¹; Pb3 (24%), Cl2 (23%) and Pb2 (21%) in the E′ line at 126 cm⁻¹; F4 (42%) and F3 (21%) in the A′ line at 158 cm⁻¹. An element's sites are numbered in the structure's order.", "An imaginary frequency means that in r²SCAN the crystal would distort along that vibration. Moving the atoms along the vibration at 41i cm⁻¹ would lower the space group to P3.", "An imaginary mode, A″ at 41i cm⁻¹, isn't Raman-active, and so isn't among the lines."]}, "run_times": {"this_property": ["r²SCAN DFPT Γ-point phonons, permittivity and Born charges with their ground state (21 atoms, 54 k-points, further k-points of its own for the field's response): 71 s on 16 vCPUs (AMD EPYC).", "r²SCAN DFPT Raman tensors and χ⁽²⁾ with their ground state (21 atoms, 16 k-points, 20-point k-mesh for the density and further k-points of its own for the field's response): 1.7 min on 16 vCPUs (AMD EPYC).", "Together these used 46 vCPU-minutes."]}}